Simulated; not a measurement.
{"formula": "K3Sr2OsO6", "space_group": "C2/m", "property": "relaxed structure and formation energy", "method": {"name": "r²SCAN", "program": "dft", "known_error": "On oxides and halides in our tests, it missed measured formation enthalpies by 0.07 eV per atom and volumes by 1% on average. Its competing phases and elements may have used any of our builds. Put on one zero, their energies agreed within 0.13 meV per atom in nine of ten, but about one magnetic run in fifty ended in another state."}, "notes": ["A learned potential took the relaxation's first steps, and DFT finished it. No distortion of lower symmetry was looked for, except any that an order of spins or orbitals brings, so the crystal may be unstable against one.", "The values with spin–orbit coupling rest on a further run, with no atom moved and the spins started along c. All the others leave it out.", "The hull is built from a list of measured and predicted phases of these elements, in the same method. Most of those were relaxed by a learned potential and then loosely by DFT, which in a few left the potential's cell as it was.", "In our tests the cohesive energies of 22 transition metals missed by 0.4 eV per atom on average, and a compound carries its elements' errors in proportion.", "A label such as K1 counts that element's sites, in the structure's order.", "The formation energy is relative to bcc K, fcc Sr (ferromagnetic in r²SCAN, unlike the real metal; the moments lower that metal by about 8 meV per Sr atom), hcp Os and O₂ molecules.", "Our list of phases has no other structure of this formula, so none was compared.", "Its gap is called direct or indirect in the zone of the magnetic cell, which is twice as large as the crystal's primitive cell and folds its bands.", "With spin–orbit coupling a gap in r²SCAN is usually too narrow, so it needn't be nearer the real one than the gap without.", "The magnetic orders were compared without spin–orbit coupling, which is strong on Os, and can change which is lowest.", "r²SCAN can choose the wrong magnetic order, or give one to a crystal that really has none."], "caution": "Some of these results are doubtful; see the notes after them.", "values": {"formation_energy_eV_per_atom": -2.011, "energy_above_hull_meV_per_atom": 11, "cohesive_energy_eV_per_atom": 4.62, "band_gap_eV": 1.68, "gap_is_direct": false, "least_direct_gap_eV": 1.7, "density_g_per_cm3": 4.97, "volume_Å3_per_atom": 16.13, "magnetic_order": "antiferromagnetic", "kind_of_order_is_decided_in_this_method": true, "net_moment_μB_per_formula_unit": 0.0, "formation_energy_with_spin_orbit_eV_per_atom": -2.012, "band_gap_with_spin_orbit_eV": 1.44, "dimensions_of_bonding": 3, "is_polar": false, "nearest_neighbours_Å": {"Os–O": 2.02, "Sr–O": 2.49, "K–O": 2.64}, "neighbours": {"K1": "6 O (4 at 2.66 and 2 at 3.05 Å)", "K2": "6 O (2 at 2.64, 2 at 2.66 and 2 at 3.06 Å)", "Sr": "6 O (2 at 2.49 and 4 at 2.50 Å)", "Os": "6 O at 2.02 Å [OsO₆ octahedron]", "O1": "1 Os at 2.02 Å, 2 Sr at 2.49 Å and 3 K (2 at 2.64 and 1 at 3.05 Å)", "O2": "1 Os at 2.02 Å, 2 Sr at 2.50 Å and 3 K (2 at 2.66 and 1 at 3.06 Å)"}, "shortest_distances_of_other_pairs_Å": {"K–K": 3.42, "Sr–Os": 3.49, "Sr–Sr": 3.49, "K–Os": 3.64, "K–Sr": 3.65}, "lowest_mixture_of_other_formulas": [{"formula": "K4OsO5", "space_group": "P-1", "share_of_atoms": 0.595, "formation_energy_eV_per_atom": -1.57, "structure_is_by_analogy": true}, {"formula": "SrO", "space_group": "Fm-3m", "share_of_atoms": 0.286, "formation_energy_eV_per_atom": -2.976, "structure_is_from": "the Materials Project"}, {"formula": "KSr2OsO5", "space_group": "Immm", "share_of_atoms": 0.107, "formation_energy_eV_per_atom": -2.212, "structure_is_from": "Alexandria"}, {"formula": "Os", "share_of_atoms": 0.012}], "energy_above_that_mixture_meV_per_atom": 11}, "structure": {"cell": {"a": 6.058, "b": 10.489, "c": 6.421, "beta": 108.48}, "sites": [["K", "2a", 0, 0, 0], ["K", "4g", 0, 0.337, 0], ["Sr", "4h", 0, 0.1669, 0.5], ["Os", "2d", 0, 0.5, 0.5], ["O", "4i", 0.2878, 0, 0.687], ["O", "8j", 0.2004, 0.3626, 0.6888]], "relaxed_in": "r²SCAN", "before_relaxation": {"source": "a calculated one from the Alexandria database", "space_group": "C2/m", "cell": {"a": 6.123, "b": 10.607, "c": 6.503, "beta": 108.42}, "sites": [["K", "2a", 0, 0, 0], ["K", "4g", 0, 0.3387, 0], ["Sr", "4h", 0, 0.167, 0.5], ["Os", "2d", 0, 0.5, 0.5], ["O", "4i", 0.2863, 0, 0.6862], ["O", "8j", 0.2007, 0.3623, 0.6886]]}}, "notes_on_the_results": {"notes": ["Through its 6 O, Sr shares edges with 3 Sr and 3 Os. Through its 6 O, Os shares edges with 6 Sr. That count leaves out K.", "Without a U, the gap in r²SCAN of a compound with moments on an open d shell can be several times too narrow."]}, "run_times": {"relaxation_and_ground_state": ["The learned potential PET-MAD, first guess at the structure, which DFT may not use (12 atoms): 11 s on 4 vCPUs (AMD EPYC).", "r²SCAN single point, 10 runs: from 4 s (12 atoms, 32 k-points, light settings) to 23 s (24 atoms, 21 k-points, spin-polarised, light settings) on 4 vCPUs, summing to 2.2 min.", "r²SCAN single point, 5 runs (spin-polarised): from 9 s (24 atoms, 18 k-points, light settings) to 21 s (24 atoms, 108 k-points) on 16 vCPUs, summing to 68 s.", "r²SCAN relaxation (12 atoms, 60 k-points, spin-polarised, 5 steps): 13 s on 16 vCPUs (Intel Xeon).", "r²SCAN single point with band energies, 4 runs (24 atoms, spin-polarised): from 12 s (24 k-points, bands at 13 k-points) to 49 s (108 k-points, bands at 80 k-points) on 16 vCPUs (Intel Xeon), summing to 2.3 min.", "r²SCAN+SOC single point with band energies, 2 runs (24 atoms, 24 k-points): 37 s (with a search for the band edges over many further k-points) and 57 s (bands at 13 k-points) on 16 vCPUs (Intel Xeon).", "Together these used 94 vCPU-minutes."]}}